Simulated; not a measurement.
{"formula": "MnZrTaO6", "space_group": "P4_2nm", "property": "orbital make-up of the electronic states", "method": {"name": "r²SCAN+U (U = 1.7 eV on Mn), with Löwdin's projections of the states", "program": "our DFT code", "known_error": "In our tests on eleven compounds of Cr to Ni, VASP's U, which acts on other orbitals than our DFT code's, gave the d states 1 to 9 points more of the valence edge, in one made the lowest empty state another band's, and moved the d states' centre up by up to 0.4 eV and the anion's p down by up to 0.6 in the five where those were compared, while another choice of orbitals often changes a share by 10 to 60% of itself."}, "notes": ["Our DFT code projects the states on free atoms' orbitals, made orthogonal by Löwdin's method, and our own script averages over energy, so counts and shares are approximate.", "A shell's centre is the mean energy of the middle 80% of its filled states, over all its element's atoms, and its marks are the means around their 10% and 90% points. Its count includes its share of the bonds, so a formally empty shell has one too.", "What a shell has below the lowest energy that is counted, as in the 2s bands of N, O and F, is left out, so its count can be short.", "Energies are from the valence-band top, and states are counted down to −12 eV. A shell may have gaps between its marks, so its centre is a mean and needn't be a level. Weight in a distant band can pull a mark far out, and the centre too.", "The U lowers the filled states of the shell that it acts on and raises the empty ones, so these figures depend on its size.", "The shares of the highest filled and the lowest empty state are means over any states that are degenerate with them. Those within 0.3 eV can differ, since a flatter band nearby can outweigh that state.", "The rest of the states lies in shells that aren't named, such as most elements' outer s, or in no orbital, as between the atoms. Most metals' empty p shells aren't projected on, so their neighbours' counts and shares take in part of that weight.", "These states are calculated without spin–orbit coupling, which would split Ta 5d.", "The remaining notes are on the crystal's structure and ground state.", "In our tests on oxides, the gap in r²SCAN with a U missed measured ones by 0.5 eV on average, and was about as often too wide as too narrow.", "r²SCAN+U can choose the wrong magnetic order, or give one to a crystal that really has none."], "caution": "The crystal's structure or ground state is in some doubt; see the notes after the results.", "structure": {"cell": {"a": 4.794, "c": 9.219}, "sites": [["Mn", "2a", 0, 0, 0], ["Zr", "2a", 0, 0, 0.3329], ["Ta", "2a", 0, 0, 0.6657], ["O", "4c", 0.1867, 0.1867, 0.8375], ["O", "4c", 0.19, 0.19, 0.5112], ["O", "4c", 0.1999, 0.1999, 0.1616]], "relaxed_in": "r²SCAN+U (U = 1.7 eV on Mn)", "starting_structure": "a calculated one from the Alexandria database"}, "values": {"filled_shells": {"Mn 3d": {"electrons_per_atom": 4.9, "centre_eV": -3.78, "lower_mark_eV": -5.8, "upper_mark_eV": -0.9}, "Zr 4d": {"electrons_per_atom": 1.7, "centre_eV": -4.26, "lower_mark_eV": -6.0, "upper_mark_eV": -2.1}, "Ta 5d": {"electrons_per_atom": 2.3, "centre_eV": -4.69, "lower_mark_eV": -6.0, "upper_mark_eV": -2.6}, "O 2p": {"electrons_per_atom": 4.9, "centre_eV": -3.41, "lower_mark_eV": -5.6, "upper_mark_eV": -1.6}}, "shares_within_0.3_eV_of_the_valence_band_top_percent": {"O 2p": 44, "Mn 3d": 43, "Ta 5d": 4, "Zr 4d": 3, "the rest": 6}, "shares_within_0.3_eV_of_the_conduction_band_bottom_percent": {"Mn 3d": 52, "O 2p": 35, "Ta 5d": 3, "Zr 4d": 3, "the rest": 6}, "shares_of_the_highest_filled_state_percent": {"O 2p": 47, "Mn 3d": 42, "Ta 5d": 3, "Zr 4d": 2, "the rest": 6}, "shares_of_the_lowest_empty_state_percent": {"Mn 3d": 53, "O 2p": 33, "Zr 4d": 4, "Ta 5d": 4, "the rest": 7}}, "ground_state": {"method": "r²SCAN+U", "program": "our DFT code", "energy_above_hull_meV_per_atom": 46, "magnetic_order": "antiferromagnetic"}, "notes_on_the_results": {"notes": ["The remaining notes are on the crystal's structure and ground state.", "The electrons with a U may settle in several states, and this is the lowest that a search found in this cell."]}, "run_times": {"this_property": ["Our DFT code, r²SCAN+U single point with density of states (36 atoms, 54 k-points, 432-point k-mesh for the density of states, spin-polarised): 15 min on 16 vCPUs (AMD EPYC)."]}}